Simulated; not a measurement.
{"formula": "Ba2Ni2Zn", "space_group": "R-3m", "property": "magnetic moments under pressure", "method": {"name": "r²SCAN+rVV10, from cells of slightly less and more volume with the shape and atoms relaxed, at 0 K", "program": "dft", "known_error": "In our tests of r²SCAN on three strongly magnetic metals, the net moment's fall with pressure was within 12% of the measured one in two of them, but three times too small in YFe₂, and in 29 crystals whose d ln m/d ln V was 1 or more, another meta-GGA found no magnetic order in half, and typically differed by a factor of two in the rest."}, "notes": ["Its molecules, chains or layers are only weakly bound to one another, so the modulus, and any slope per GPa, is rough.", "The remaining notes are on the crystal's structure and ground state.", "r²SCAN+rVV10 can give a metal moments that are too large, or that the real one lacks, and can choose the wrong order."], "caution": "Some of these results are doubtful; see the notes after them.", "structure": {"cell": {"a": 4.219, "c": 27.405}, "sites": [["Ba", "6c", 0, 0, 0.4259], ["Ni", "6c", 0, 0, 0.3215], ["Zn", "3a", 0, 0, 0]], "relaxed_in": "r²SCAN+rVV10", "starting_structure": "a calculated one from the Alexandria database"}, "values": {"log_moment_slope_with_log_volume": -2.61, "hydrostatic_bulk_modulus_GPa": 23.0}, "ground_state": {"method": "r²SCAN+rVV10", "program": "dft", "energy_above_hull_meV_per_atom": 5, "magnetic_order": "ferromagnetic", "kind_of_order_is_decided_in_this_method": false}, "notes_on_the_results": {"notes": ["With 2% less and more volume (steps of 0.02 in ln V), and the shape and atoms relaxed, in the same magnetic order, the pressure changes by +0.48 and −0.44 GPa, which is a bulk modulus of 23.0 GPa. Each 1% of volume changes a by 0.20% and c by 0.61%.", "The integral of the spin density's size, which is 0.21 μB per atom, changes by +5.38% when squeezed and by −5.07% when stretched, so d ln m/d ln V is −2.61. The net moment changes by +0.065 and −0.062 μB per formula unit.", "In this method a strain lowers the structure's energy, so it is mechanically unstable, and these results are for it with its symmetry kept.", "The remaining notes are on the crystal's structure and ground state.", "The magnetic order is undecided, since a rougher run with opposed spins, which are slight within the atomic spheres, ended near or below parallel spins and wasn't followed up."]}, "run_times": {"this_property": ["r²SCAN+rVV10 relaxation in a fixed cell, 5 runs (5 atoms, 722 k-points, spin-polarised): from 13 s (1 step) to 35 s (4 steps) on 16 vCPUs (AMD EPYC), summing to 1.8 min."]}}